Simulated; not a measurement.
{"property": "formation energy and charge levels of a defect in a 2D semiconductor or insulator", "host": "monolayer MoTe₂ (2H)", "formula": "MoTe2", "defect": "Al on a site of Mo beside O on a site of Te", "symbol": "Al_Mo–O_Te", "series": ["Atoms on a site of Mo, beside O on a site of Te, in monolayer MoTe₂, with what is put in changing", "Monolayers with Al on the site of a cation beside O on the site of an anion, with the host changing"], "method": "Plane-wave PAW DFT in our DFT code, on a free-standing monolayer that repeats only in its plane, with no symmetry and no vibrations. r²SCAN+rVV10 made 119 rough relaxations in a cell of 36 sites at one k-point, from different sites, remade bonds, random moves and net spins, and from the lowest neutral shapes among 120 relaxations in a learned potential. The search had no starts from the learned potential PET-MAD. In 3,051 other cases its starts gave a neutral form over 0.1 eV (4% of a typical gap) below the other first starts' in 1.0%, and such a form of another defect in 2.4%. That test covered only neutral states. r²SCAN+rVV10 relaxed the lowest few at each charge in the main cell of 108 sites at Γ, and HSE06, which has no dispersion here, relaxed the lowest few of those, and each charge's shape at the next. r²SCAN+rVV10 also tried HSE06's lowest. rev-vdW-DF2 relaxed only r²SCAN+rVV10's lowest, or failing that HSE06's. Each of these three functionals has its own lattice, which is held. Forces were brought under 0.025 eV/Å. The charges from −2 to +2 were tried. The screened hybrid is a single point on HSE06's structure. It is r²SCAN with a share of exact exchange that follows the sheet's calculated screening, from 5% at short range to 100% at long range. Spin–orbit coupling is only in the values that name it, which are single points with any moment along the normal. Each listed charge's lowest state in the main cell was tested by our DFT code's search for lower electronic states. A charged cell is corrected to a lone defect by our own form of the dielectric-slab correction (after Komsa and others, Phys. Rev. X 4, 031044), with r²SCAN+rVV10's static polarisabilities and the far atoms' potentials.", "lab_check_and_known_error": "This kind missed its lab check for levels, sites and ionisation energies, and passed it for the type of doping. The levels were measured by tunnelling in Mo and W dichalcogenides on substrates, while these sheets are free, and are themselves uncertain by 0.1 to 0.35 eV. With spin–orbit shifts added, HSE06's one-electron levels missed 21 measured depths by 0.30 eV on average (14% of the gap, against a mark of 10%), mostly by being shallower, and ordered 87% of clearly different pairs rightly. Its charge transition levels missed 12 by 0.29 eV (15%), the screened hybrid's by 0.27 (14%), and both ordered only 55% rightly. HSE06 had the measured type of doping in 24 of 26 cases, and the site, shape or spin in 10 of 14, some of them measured on thicker crystals, and two hosts' ionisation energies missed by 3% on average. Before doubtful measurements were set aside those were 25 of 29, 10 of 15 and, for three hosts, 6%. No formation energy was checked against a measurement. In r²SCAN+rVV10, and mostly in Mo and W dichalcogenides, a cell about twice as large moved formation energies and levels by 0.02 eV on average (under 1% of the mean energy or gap), though a shallow carrier's can move by 0.2. In that functional VASP repeated 49 formation energies to 0.02 eV on average (0.7% of their mean size), and 99 levels to under 0.01 eV (0.3% of the gap). In 59 cases from across this kind, a search with three times the starts found an HSE06 state that was over 0.1 eV lower (4% of a typical gap) at 10 of 195 charges, by up to 0.85 eV, though at none in a Mo or W dichalcogenide.", "definitions": "A defect counts as named while its guests stay near their sites and no other atom leaves its own by most of a bond. Other defects of the same atoms, such as swaps, weren't searched in full. Charge transition levels are thermodynamic, between the lowest shapes and spins found at each charge, and include the weakly screened energy of charging a sheet in vacuum. Of the band gaps, only the screened hybrid's and G₀W₀'s have that energy too, so a level just beyond another method's edge (a negative depth) can be inside a free sheet's gap. The screened hybrid's depths can be a few tenths of an eV too large, as its gap is mostly wider than G₀W₀'s and lacks spin–orbit coupling. A substrate or a dielectric would narrow the gap, and make donors and acceptors shallower. A carrier spreads over the cell if its mean weight on the outer half of the atoms is over 60% of that on all. A charge that is only such a carrier isn't counted, and a method that doesn't hold a charge has no value for its levels. A defect that is positive at mid-gap acts as a donor, and one that is negative as an acceptor, while a neutral one may still be a deep trap. There two charges are given where a level lies within 0.1 eV, and a neutral defect's spread carrier counts as given up. The screening length is 2π times the in-plane polarisability. One-electron levels are Kohn–Sham eigenvalues above that method's valence band, aligned by the far atoms with no charge correction. They're among the ten bands on either side of the last filled one, less those that spread over the cell. Without spin or spin–orbit coupling each holds two electrons. HSE06's solid reservoirs have r²SCAN+rVV10's cells, which are scaled to its own minimum unless they hold layers, chains or molecules. In a limit that is rich in one of the host's elements, the monolayer sets the other's, and no further compound is considered. A method in which the monolayer is unstable against its elements has no such limits. Heights count from the bent sheet, and nearest atoms are in Å from the defect's middle, with z along the normal. Moments are Hirshfeld's. A small v is a vacancy.", "notes": ["Al_Mo–O_Te(+1) has another spin within 0.05 eV in HSE06, so its spin is undecided.", "Al_Mo–O_Te(+1) ended with another shape in rev-vdW-DF2 than it started with.", "Al_Mo–O_Te(0) has another spin within 0.05 eV in HSE06, so its spin is undecided.", "Al_Mo–O_Te(-1) is counted, in r²SCAN+rVV10 and the runs that start from it, with another shape. There: One Al lies 0.32 Å along the normal and 0.66 Å sideways from a site of Mo, with 1 O at 1.81 Å, 4 Te at 2.73 (×2), 2.74 and 2.85 Å and 3 Mo at 2.88, 3.18 and 3.27 Å. From it, that site's other neighbours are 1 Te at 3.72 Å. One O lies 0.82 Å inwards and 0.13 Å sideways from a site of Te, with 1 Al at 1.81 Å and 2 Mo at 2.12 Å. The two sites are 2.71 Å apart. The Al and the O are 1.81 Å apart.", "Al_Mo–O_Te(-1) has another spin within 0.05 eV in HSE06, so its spin is undecided.", "Al_Mo–O_Te(-1) has opposed moments in HSE06, which favours them, so it may be a broken-symmetry stand-in for the true spin state. Its largest moment is 0.8 μB there, and 0.6 in r²SCAN+rVV10.", "Al_Mo–O_Te(-2) has opposed moments in HSE06, which favours them, so it may be a broken-symmetry stand-in for the true spin state. Its largest moment is 0.9 μB there, and 0.8 in r²SCAN+rVV10.", "In HSE06 the level to the charge +2 lies well inside the valence band, and isn't listed.", "In HSE06 the charge +1 is stable over less than 0.15 eV, which is within the method's error."], "host_values": {"lattice_constants_Å": {"HSE06": [3.512], "r²SCAN+rVV10": [3.54], "rev-vdW-DF2": [3.538]}, "bonds_in_HSE06_Å": {"Mo–Te": [2.7]}, "band_gap_eV": {"HSE06": 1.57, "screened hybrid": 1.9, "r²SCAN+rVV10": 1.17, "rev-vdW-DF2": 1.11, "r²SCAN+rVV10 with spin–orbit coupling": 1.04, "G₀W₀ from r²SCAN, on HSE06's structure": 1.67}, "valence_band_from_the_vacuum_eV": {"HSE06": -5.22, "screened hybrid": -5.4, "r²SCAN+rVV10": -5.08, "rev-vdW-DF2": -5.08, "r²SCAN+rVV10 with spin–orbit coupling": -4.95}, "static_screening_length_in_r²SCAN+rVV10_Å": 67.6, "carriers_trapped_by_the_perfect_sheet": {"about": "In the same cells and methods, the sheet with no defect was searched for a pair of holes or of electrons that traps itself, from joined atoms and broken bonds, and in HSE06 for a single carrier, from a few distortions. A positive depth means that they are lower trapped than in the band, and a negative one that the state is metastable. No barrier to trapping was calculated, and none of this was checked against a measurement.", "states": [{"carriers": "an electron", "structure_in_HSE06": "No bond is made or broken. The largest moment is 0.78 μB, on Mo.", "transition": "(0/-1)", "below_the_conduction_band_eV": {"HSE06": -0.06, "screened hybrid": 0.02}}, {"carriers": "two electrons", "structure_in_HSE06": "No bond is made or broken. The largest moment is 0.80 μB, on Mo.", "transition": "(0/-2)", "below_the_conduction_band_eV": {"HSE06": -0.33, "screened hybrid": -0.24}}]}, "formation_energy_eV_per_formula_unit": {"HSE06": -1.0, "r²SCAN+rVV10": -0.66, "rev-vdW-DF2": -0.53}}, "formation_energy_when_neutral_eV": {"from fcc Al, O₂ gas, bcc Mo and solid Te (P3_121)": {"HSE06": 0.22, "r²SCAN+rVV10": -0.26, "rev-vdW-DF2": -0.24}, "on the two limits": "They are lower bounds, since a guest's own compounds with the host's elements may form first, which can raise them by several eV.", "Mo-rich, with Al from fcc Al and O from O₂ gas": {"HSE06": -0.28, "r²SCAN+rVV10": -0.59, "rev-vdW-DF2": -0.5}, "Te-rich, with Al from fcc Al and O from O₂ gas": {"HSE06": -0.78, "r²SCAN+rVV10": -0.92, "rev-vdW-DF2": -0.77}}, "energy_to_part_it_into_its_two_neutral_defects_eV": {"HSE06": 0.61, "r²SCAN+rVV10": 0.57, "rev-vdW-DF2": 0.55}, "charge_with_the_Fermi_level_at_mid_gap": {"HSE06": "0 or -1", "screened hybrid": "0 or -1", "r²SCAN+rVV10": "0 or -1", "rev-vdW-DF2": "0 or -1"}, "charges_stable_within_the_gap": {"HSE06": [1, 0, -1, -2], "screened hybrid": [1, 0, -1, -2]}, "charge_transition_levels": [{"transition": "(+1/0)", "from_the_vacuum_eV": {"HSE06": -5.16, "screened hybrid": -5.17, "r²SCAN+rVV10": -5.18, "rev-vdW-DF2": -5.2, "r²SCAN+rVV10 with spin–orbit coupling": -5.15}, "above_the_valence_band_eV": {"HSE06": 0.05, "screened hybrid": 0.23, "r²SCAN+rVV10": -0.11, "rev-vdW-DF2": -0.12, "r²SCAN+rVV10 with spin–orbit coupling": -0.21}, "below_the_conduction_band_eV": {"HSE06": 1.51, "screened hybrid": 1.67, "r²SCAN+rVV10": 1.28, "rev-vdW-DF2": 1.23, "r²SCAN+rVV10 with spin–orbit coupling": 1.25}}, {"transition": "(0/-1)", "caution": "Some of these results are doubtful; see the notes after them.", "from_the_vacuum_eV": {"HSE06": -4.43, "screened hybrid": -4.39, "r²SCAN+rVV10": -4.44, "rev-vdW-DF2": -4.52, "r²SCAN+rVV10 with spin–orbit coupling": -4.42}, "above_the_valence_band_eV": {"HSE06": 0.79, "screened hybrid": 1.01, "r²SCAN+rVV10": 0.63, "rev-vdW-DF2": 0.56, "r²SCAN+rVV10 with spin–orbit coupling": 0.52}, "below_the_conduction_band_eV": {"HSE06": 0.78, "screened hybrid": 0.89, "r²SCAN+rVV10": 0.54, "rev-vdW-DF2": 0.55, "r²SCAN+rVV10 with spin–orbit coupling": 0.52}, "notes_on_the_results": {"caution": ["At the charge -1, r²SCAN+rVV10 has another shape or spin than HSE06, and rev-vdW-DF2 starts from that."]}}, {"transition": "(-1/-2)", "caution": "Some of these results are doubtful; see the notes after them.", "from_the_vacuum_eV": {"HSE06": -3.82, "screened hybrid": -3.77, "r²SCAN+rVV10": -3.82, "rev-vdW-DF2": -3.88, "r²SCAN+rVV10 with spin–orbit coupling": -3.8}, "above_the_valence_band_eV": {"HSE06": 1.4, "screened hybrid": 1.62, "r²SCAN+rVV10": 1.26, "rev-vdW-DF2": 1.2, "r²SCAN+rVV10 with spin–orbit coupling": 1.15}, "below_the_conduction_band_eV": {"HSE06": 0.17, "screened hybrid": 0.28, "r²SCAN+rVV10": -0.08, "rev-vdW-DF2": -0.09, "r²SCAN+rVV10 with spin–orbit coupling": -0.11}, "notes_on_the_results": {"caution": ["At the charge -1, r²SCAN+rVV10 has another shape or spin than HSE06, and rev-vdW-DF2 starts from that."]}}], "agreement_of_the_methods": "HSE06, r²SCAN+rVV10 and rev-vdW-DF2 disagree on the sign of the formation energy from the elements, and span 0.48 eV, or 185% of the largest. HSE06, screened hybrid, r²SCAN+rVV10 and rev-vdW-DF2 agree on its charge at mid-gap, though a level lies close to there. From the vacuum, the 4 functionals' (+1/0) levels span 0.04 eV, or 3% of HSE06's gap. From the vacuum, the 4 functionals' (0/-1) levels span 0.13 eV, or 8% of HSE06's gap. From the vacuum, the 4 functionals' (-1/-2) levels span 0.11 eV, or 7% of HSE06's gap.", "states": [{"charge": 1, "method": "HSE06", "net_spin_μB": 4, "structure": "One Al lies 0.15 Å along the normal and 0.54 Å sideways from a site of Mo, with 1 O at 1.80 Å, 4 Te at 2.75 (×2) and 2.79 (×2) Å and 2 Mo at 2.99 and 3.19 Å. From it, that site's other neighbours are 1 Te at 3.26 Å. One O lies 0.90 Å inwards and 0.10 Å sideways from a site of Te, with 1 Al at 1.80 Å and 2 Mo at 2.10 Å. The two sites are 2.70 Å apart. The Al and the O are 1.80 Å apart.", "largest_moments_μB": ["Mo 0.68", "Mo 0.65", "Mo 0.49", "Te 0.47", "Mo 0.46", "Mo 0.45", "Mo 0.38"], "Bader_charges_e": ["Al +2.08", "O -1.41"], "one_electron_levels_in_the_gap_eV": {"HSE06": ["1.03: up, empty, 75% on Mo, 25% on Te", "1.34: up, empty, 61% on Mo, 35% on Te", "1.49: up, empty, 60% on Mo, 38% on Te", "0.61: down, empty, 73% on Te, 23% on Mo", "0.81: down, empty, 63% on Mo, 33% on Te", "0.88: down, empty, 68% on Mo, 26% on Te", "1.03: down, empty, 63% on Mo, 33% on Te"], "r²SCAN+rVV10 with spin–orbit coupling": ["0.19: empty", "0.31: empty", "0.37: empty", "0.50: empty", "0.66: empty", "0.94: empty"]}, "charge_correction_eV": 0.62, "nearest_atoms": ["Al -0.10 -0.82 0.07", "O 0.10 0.82 0.79", "Mo -1.48 1.82 -0.14", "Mo 1.72 1.79 -0.15", "Te 1.81 -2.24 1.47", "Te -1.57 -2.35 -1.68", "Te -1.69 -2.33 1.80", "Te 0.14 0.84 -2.17", "Te 2.01 -2.43 -1.83", "Te 3.51 0.74 1.66", "Te -3.25 0.77 1.71", "Mo -3.47 -1.31 0.00", "Te 1.83 3.72 1.73", "Te -1.58 3.74 1.75", "Mo -1.68 -4.46 0.03", "Mo 3.80 -1.29 -0.11", "Mo 1.96 -4.49 -0.06", "Mo 0.13 4.77 -0.07", "Te -3.35 0.73 -1.80"], "next_states_found": [{"higher_by_eV": {"HSE06": 0.01}, "net_spin_μB": 2, "structure": "One Al lies 0.23 Å along the normal and 0.55 Å sideways from a site of Mo, with 1 O at 1.82 Å, 4 Te at 2.73 (×3) and 2.77 Å and 2 Mo at 2.96 and 3.19 Å. From it, that site's other neighbours are 1 Te at 3.40 Å. One O lies 1.07 Å inwards from a site of Te, with 1 Al at 1.82 Å and 2 Mo at 2.07 and 2.11 Å. The two sites are 2.71 Å apart. The sheet bends by 0.2 Å across the cell. The Al and the O are 1.81 Å apart. Its moments are opposed (a broken-symmetry state), so this isn't a true gap between multiplets."}, {"higher_by_eV": {"HSE06": 0.02}, "net_spin_μB": 0, "structure": "One Al lies 0.22 Å along the normal and 0.55 Å sideways from a site of Mo, with 1 O at 1.82 Å, 4 Te at 2.72, 2.74 (×2) and 2.77 Å and 2 Mo at 2.97 and 3.18 Å. From it, that site's other neighbours are 1 Te at 3.35 Å. One O lies 1.06 Å inwards from a site of Te, with 1 Al at 1.82 Å and 2 Mo at 2.07 and 2.11 Å. The two sites are 2.71 Å apart. The sheet bends by 0.1 Å across the cell. The Al and the O are 1.83 Å apart. Its moments are opposed (a broken-symmetry state), so this isn't a true gap between multiplets."}]}, {"charge": 0, "method": "HSE06", "net_spin_μB": 3, "structure": "One Al lies 0.28 Å along the normal and 0.17 Å sideways from a site of Mo, with 1 O at 1.80 Å, 4 Te at 2.71 (×2) and 2.82 (×2) Å and 2 Mo at 3.29 Å. From it, that site's other neighbours are 1 Te at 3.31 Å. One O lies 1.08 Å inwards and 0.10 Å sideways from a site of Te, with 1 Al at 1.80 Å and 2 Mo at 2.09 Å. The two sites are 2.71 Å apart. Of the host's atoms, these have drawn together: Mo–Mo from 3.51 to 3.15 Å. The Al and the O are 1.80 Å apart.", "largest_moments_μB": ["Mo 0.72", "Mo 0.72", "Mo 0.51", "Mo 0.51", "Mo 0.40", "Mo 0.40", "Mo 0.18"], "Bader_charges_e": ["Al +2.16", "O -1.41"], "one_electron_levels_in_the_gap_eV": {"HSE06": ["0.03: up, filled, 51% on Te, 47% on Mo", "0.09: up, filled, 56% on Te, 41% on Mo", "1.10: up, empty, 76% on Mo, 23% on Te", "1.42: up, empty, 62% on Mo, 34% on Te", "0.02 (×2): down, filled, 64% on Te, 32% on Mo", "0.91: down, empty, 66% on Mo, 31% on Te", "1.05: down, empty, 71% on Mo, 23% on Te", "1.15: down, empty, 65% on Mo, 31% on Te"], "r²SCAN+rVV10 with spin–orbit coupling": ["0.04: filled", "0.40: empty", "0.51: empty", "0.61: empty", "0.73: empty", "1.02: empty"]}, "nearest_atoms": ["Al 0.00 -0.88 0.23", "O 0.00 0.88 0.62", "Mo -1.58 1.98 -0.21", "Mo 1.58 1.98 -0.21", "Te -1.74 -2.03 -1.65", "Te 1.75 -2.03 -1.66", "Te 1.85 -2.05 1.83", "Te -1.85 -2.05 1.83", "Te 0.00 1.20 -2.34", "Te 3.37 1.01 1.67", "Te -3.37 1.01 1.67", "Te -1.70 3.93 1.67", "Te 1.70 3.93 1.67", "Mo -1.84 -4.17 0.05", "Mo 1.84 -4.17 0.05", "Mo 3.65 -1.05 -0.02", "Mo -3.65 -1.05 -0.02"], "next_states_found": [{"higher_by_eV": {"HSE06": 0.02}, "net_spin_μB": 1, "structure": "One Al lies 0.27 Å along the normal and 0.18 Å sideways from a site of Mo, with 1 O at 1.80 Å, 4 Te at 2.72 (×2) and 2.81 (×2) Å and 2 Mo at 3.29 Å. From it, that site's other neighbours are 1 Te at 3.30 Å. One O lies 1.08 Å inwards and 0.09 Å sideways from a site of Te, with 1 Al at 1.80 Å and 2 Mo at 2.09 Å. The two sites are 2.70 Å apart. Of the host's atoms, these have drawn together: Mo–Mo from 3.51 to 3.15 Å. The Al and the O are 1.80 Å apart. Its moments are opposed (a broken-symmetry state), so this isn't a true gap between multiplets."}, {"higher_by_eV": {"HSE06": 0.06}, "net_spin_μB": 1, "structure": "One Al lies 0.24 Å along the normal and 0.70 Å sideways from a site of Mo, with 1 O at 1.83 Å, 4 Te at 2.70 (×2), 2.74 and 2.80 Å and 3 Mo at 2.79, 3.08 and 3.23 Å. From it, that site's other neighbours are 1 Te at 3.59 Å. One O lies 1.06 Å inwards from a site of Te, with 1 Al at 1.83 Å and 2 Mo at 2.03 and 2.13 Å. The two sites are 2.71 Å apart. The sheet bends by 0.2 Å across the cell. The Al and the O are 1.82 Å apart. Its moments are opposed (a broken-symmetry state), so this isn't a true gap between multiplets."}]}, {"charge": -1, "method": "HSE06", "net_spin_μB": 2, "structure": "One Al lies 0.31 Å along the normal and 0.17 Å sideways from a site of Mo, with 1 O at 1.80 Å and 4 Te at 2.70 (×2), 2.78 and 2.84 Å. From it, that site's other neighbours are 1 Te at 3.39 Å. One O lies 1.11 Å inwards and 0.08 Å sideways from a site of Te, with 1 Al at 1.80 Å and 2 Mo at 2.09 Å. The two sites are 2.71 Å apart. Of the host's atoms, these have drawn together: Mo–Mo from 3.51 to 3.14 Å. The Al and the O are 1.81 Å apart.", "largest_moments_μB": ["Mo 0.79", "Mo 0.78", "Mo -0.61", "Mo 0.59", "Mo 0.46", "Mo 0.30", "Mo -0.12"], "Bader_charges_e": ["Al +2.16", "O -1.41"], "one_electron_levels_in_the_gap_eV": {"HSE06": ["0.01: up, filled, 54% on Te, 44% on Mo", "0.15: up, filled, 61% on Te, 35% on Mo", "0.21: up, filled, 59% on Mo, 39% on Te", "1.23: up, empty, 70% on Mo, 28% on Te", "1.42: up, empty, 64% on Mo, 33% on Te", "0.07: down, filled, 73% on Te, 21% on Mo, 5% on Al", "0.21: down, filled, 58% on Mo, 40% on Te", "1.03: down, empty, 69% on Mo, 26% on Te", "1.28: down, empty, 65% on Mo, 32% on Te"], "r²SCAN+rVV10 with spin–orbit coupling": ["0.03: filled", "0.10 (×2): filled", "0.16: filled", "0.60: empty", "0.70: empty", "0.79: empty"]}, "charge_correction_eV": 0.66, "nearest_atoms": ["Al 0.00 -0.89 0.27", "O 0.00 0.89 0.59", "Mo 1.56 2.01 -0.22", "Mo -1.58 1.98 -0.23", "Te 1.69 -2.01 -1.62", "Te -1.74 -2.04 -1.65", "Te -1.84 -2.06 1.83", "Te 1.84 -2.06 1.86", "Te 0.00 1.24 -2.38", "Te 3.35 1.01 1.65", "Te -3.36 1.00 1.65", "Te -1.70 3.93 1.66", "Te 1.69 3.94 1.67", "Mo 1.81 -4.17 0.07", "Mo -1.83 -4.17 0.06", "Mo -3.64 -1.08 -0.03", "Mo 3.64 -1.09 0.00"], "next_states_found": [{"higher_by_eV": {"HSE06": 0.02}, "net_spin_μB": 0, "structure": "One Al lies 0.32 Å along the normal and 0.18 Å sideways from a site of Mo, with 1 O at 1.80 Å and 4 Te at 2.68, 2.70, 2.79 and 2.83 Å. From it, that site's other neighbours are 1 Te at 3.40 Å. One O lies 1.10 Å inwards and 0.08 Å sideways from a site of Te, with 1 Al at 1.80 Å and 2 Mo at 2.09 Å. The two sites are 2.71 Å apart. Of the host's atoms, these have drawn together: Mo–Mo from 3.51 to 3.16 Å. The Al and the O are 1.79 Å apart. Its moments are opposed (a broken-symmetry state), so this isn't a true gap between multiplets."}, {"higher_by_eV": {"HSE06": 0.03}, "net_spin_μB": 2, "structure": "One Al lies 0.27 Å along the normal and 0.61 Å sideways from a site of Mo, with 1 O at 1.83 Å, 4 Te at 2.66, 2.70 and 2.75 (×2) Å and 3 Mo at 2.87 and 3.21 (×2) Å. From it, that site's other neighbours are 1 Te at 3.63 Å. One O lies 1.09 Å inwards from a site of Te, with 1 Al at 1.83 Å and 2 Mo at 2.04 and 2.12 Å. The two sites are 2.71 Å apart. The sheet bends by 0.2 Å across the cell. The Al and the O are 1.84 Å apart. Its moments are opposed (a broken-symmetry state), so this isn't a true gap between multiplets."}]}, {"charge": -2, "method": "HSE06", "net_spin_μB": 1, "structure": "One Al lies 0.31 Å along the normal and 0.61 Å sideways from a site of Mo, with 1 O at 1.82 Å, 4 Te at 2.67, 2.69, 2.72 and 2.75 Å and 3 Mo at 2.92, 3.23 and 3.26 Å. From it, that site's other neighbours are 1 Te at 3.59 Å. One O lies 1.12 Å inwards from a site of Te, with 1 Al at 1.82 Å and 2 Mo at 2.05 and 2.11 Å. The two sites are 2.71 Å apart. The sheet bends by 0.2 Å across the cell. The Al and the O are 1.82 Å apart.", "largest_moments_μB": ["Mo 0.87", "Mo 0.79", "Mo -0.63", "Mo 0.54", "Mo -0.47", "Mo -0.42", "Te 0.28"], "Bader_charges_e": ["Al +2.14", "O -1.39"], "one_electron_levels_in_the_gap_eV": {"HSE06": ["0.11: up, filled, 64% on Te, 31% on Mo", "0.16: up, filled, 60% on Mo, 33% on Te", "0.22: up, filled, 60% on Mo, 37% on Te", "0.17: down, filled, 66% on Mo, 29% on Te", "0.20: down, filled, 67% on Mo, 31% on Te", "0.35: down, filled, 65% on Te, 31% on Mo", "1.15: down, empty, 50% on Mo, 48% on Te"], "r²SCAN+rVV10 with spin–orbit coupling": ["0.05: filled", "0.10 (×2): filled", "0.17: filled", "0.22 (×2): filled", "0.26: filled", "0.75: empty"]}, "charge_correction_eV": 2.63, "nearest_atoms": ["Al 0.15 -0.76 -0.43", "O -0.15 0.76 0.53", "Mo -1.71 1.87 -0.21", "Mo 1.46 1.85 -0.30", "Te 1.36 -2.15 1.50", "Te -1.84 -2.24 -1.54", "Te -0.17 1.02 -2.42", "Te 1.69 -2.38 -2.03", "Te -2.08 -2.37 1.89", "Mo 3.36 -1.23 -0.18", "Te -3.47 0.81 1.69", "Te 3.16 0.80 1.58", "Te -1.85 3.77 1.69", "Te 1.52 3.74 1.62", "Mo -3.80 -1.34 0.10", "Mo 1.64 -4.37 -0.08", "Mo -2.06 -4.41 0.09", "Te 3.33 0.81 -1.95", "Mo -0.18 4.86 -0.14", "Te -3.64 0.70 -1.73"], "next_states_found": [{"higher_by_eV": {"HSE06": 0.03}, "net_spin_μB": 1, "structure": "One Al lies 0.48 Å along the normal and 0.35 Å sideways from a site of Mo, with 1 O at 1.77 Å, 3 Te at 2.66 (×2) and 2.67 Å and 1 Mo at 3.22 Å. From it, that site's other neighbours are 2 Te at 3.31 and 3.38 Å. One O lies 1.00 Å inwards from a site of Te, with 1 Al at 1.77 Å and 2 Mo at 2.10 Å. The two sites are 2.71 Å apart. Of the host's atoms, these have drawn together: Mo–Mo from 3.51 to 3.16 Å. The sheet bends by 0.1 Å across the cell. The Al and the O are 1.77 Å apart. Its moments are opposed (a broken-symmetry state), so this isn't a true gap between multiplets."}, {"higher_by_eV": {"HSE06": 0.14}, "net_spin_μB": 3, "structure": "One Al lies 0.29 Å along the normal and 0.60 Å sideways from a site of Mo, with 1 O at 1.82 Å, 4 Te at 2.66, 2.71 (×2) and 2.77 Å and 3 Mo at 2.90 and 3.25 (×2) Å. From it, that site's other neighbours are 1 Te at 3.64 Å. One O lies 1.11 Å inwards from a site of Te, with 1 Al at 1.82 Å and 2 Mo at 2.05 and 2.11 Å. The two sites are 2.71 Å apart. Of the host's atoms, these have drawn together: Mo–Mo from 3.51 to 3.15 Å. The sheet bends by 0.2 Å across the cell. The Al and the O are 1.83 Å apart. Its moments are opposed (a broken-symmetry state), so this isn't a true gap between multiplets."}]}], "lowest_neutral_shapes_of_the_search": [{"method": "r²SCAN+rVV10, roughly, in the small cell", "above_the_lowest_eV": 0.0, "net_spin_μB": 1, "structure": "One Al lies 0.34 Å along the normal and 0.17 Å sideways from a site of Mo, with 1 O at 1.80 Å and 4 Te at 2.68, 2.71, 2.83 and 2.86 Å. From it, that site's other neighbours are 1 Te at 3.40 Å. One O lies 1.08 Å inwards and 0.10 Å sideways from a site of Te, with 1 Al at 1.80 Å and 2 Mo at 2.10 Å. The two sites are 2.72 Å apart. Of the host's atoms, these have drawn together: Mo–Mo from 3.54 to 3.17 Å. The Al and the O are 1.81 Å apart."}, {"method": "r²SCAN+rVV10, roughly, in the small cell", "above_the_lowest_eV": 0.01, "net_spin_μB": 3, "structure": "One Al lies 0.49 Å along the normal and 0.43 Å sideways from a site of Mo, with 1 O at 1.78 Å, 3 Te at 2.65, 2.68 and 2.74 Å and 1 Mo at 3.13 Å. From it, that site's other neighbours are 2 Te at 3.24 and 3.48 Å. One O lies 0.91 Å inwards and 0.05 Å sideways from a site of Te, with 1 Al at 1.78 Å and 2 Mo at 2.10 and 2.14 Å. The two sites are 2.72 Å apart. The Al and the O are 1.79 Å apart."}, {"method": "r²SCAN+rVV10, roughly, in the small cell", "above_the_lowest_eV": 0.01, "net_spin_μB": 1, "structure": "One Al lies 0.38 Å along the normal and 0.68 Å sideways from a site of Mo, with 1 O at 1.81 Å, 4 Te at 2.73 (×2), 2.79 and 2.88 Å and 2 Mo at 2.85 and 3.20 Å. From it, that site's other neighbours are 1 Te at 3.68 Å. One O lies 0.81 Å inwards and 0.14 Å sideways from a site of Te, with 1 Al at 1.81 Å and 2 Mo at 2.10 and 2.12 Å. The two sites are 2.71 Å apart. The Al and the O are 1.81 Å apart."}, {"method": "r²SCAN+rVV10, roughly, in the small cell", "above_the_lowest_eV": 0.02, "net_spin_μB": 1, "structure": "One Al lies 0.15 Å along the normal and 0.76 Å sideways from a site of Mo, with 1 O at 1.82 Å, 4 Te at 2.68, 2.70, 2.76 and 2.92 Å and 3 Mo at 2.80, 3.14 and 3.24 Å. From it, that site's other neighbours are 1 Te at 3.54 Å. One O lies 1.01 Å inwards and 0.06 Å sideways from a site of Te, with 1 Al at 1.82 Å and 2 Mo at 2.05 and 2.14 Å. The two sites are 2.71 Å apart. The Al and the O are 1.81 Å apart."}], "run_times": ["r²SCAN+rVV10 single point in our DFT code (36 atoms): 14 s on 4 vCPUs (AMD EPYC).", "r²SCAN+rVV10 rough relaxations of the search, up to eight in turn, in our DFT code, 27 runs (36 atoms): 78 to 2,593 s each on 4 vCPUs (AMD EPYC 9755).", "relaxations with a learned potential, and not DFT (36 atoms): 9 s on one shared H100.", "r²SCAN+rVV10 single point in our DFT code, 6 runs (108 atoms): 46 to 365 s each on 16 vCPUs (AMD EPYC, AMD EPYC 9755).", "r²SCAN+rVV10 relaxation in our DFT code, 22 runs (108 atoms): 182 to 1,418 s each on 16 vCPUs (AMD EPYC 9755, Intel Xeon 6975P-C).", "HSE06 single point in our DFT code (108 atoms): 408 s on 16 vCPUs (AMD EPYC).", "HSE06 relaxation in our DFT code, 25 runs (108 atoms): 19 to 96 s each on one H100.", "HSE06 search for a lower electronic state in our DFT code, 10 runs (108 atoms): 81 to 141 s each on one H100.", "screened hybrid single point in our DFT code (108 atoms): 43 s on one H200.", "screened hybrid single point with a search for a lower electronic state in our DFT code, 5 runs (108 atoms): 181 to 239 s each on one H100.", "rev-vdW-DF2 single point in our DFT code (108 atoms): 52 s on 16 vCPUs (AMD EPYC).", "rev-vdW-DF2 relaxation with a search for a lower electronic state in our DFT code, 5 runs (108 atoms): 633 to 883 s each on 16 vCPUs (AMD EPYC 9755).", "r²SCAN+rVV10 search for a lower electronic state in our DFT code, 7 runs (108 atoms): 849 to 1,273 s each on 16 vCPUs (AMD EPYC 9755, Intel Xeon 6975P-C).", "r²SCAN+rVV10 search for a lower electronic state in our DFT code, in which at least one calculation stopped for want of memory, 2 runs (108 atoms): 566 to 629 s each on 16 vCPUs (AMD EPYC 9755).", "r²SCAN+rVV10 search for a lower electronic state in our DFT code, 2 runs (108 atoms): 102 to 154 s each on one H100.", "r²SCAN+rVV10 spin–orbit single point in our DFT code (108 atoms): 17 s on one H100.", "r²SCAN+rVV10 spin–orbit single point with a search for a lower electronic state in our DFT code, 4 runs (108 atoms): 74 to 88 s each on one H100."]}